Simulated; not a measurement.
{"formula": "MgInF5", "space_group": "C2/c", "property": "relaxed structure and formation energy", "method": {"name": "r²SCAN", "program": "dft", "known_error": "On oxides and halides in our tests, it missed measured formation enthalpies by 0.07 eV per atom and volumes by 1% on average. Its competing phases and elements may have used any of our builds. Put on one zero, their energies agreed within 0.13 meV per atom in nine of ten, but about one magnetic run in fifty ended in another state."}, "notes": ["A learned potential took the relaxation's first steps, and DFT finished it. No distortion of lower symmetry was looked for, except any that an order of spins or orbitals brings, so the crystal may be unstable against one.", "The hull is built from a list of measured and predicted phases of these elements, in the same method. Most of those were relaxed by a learned potential and then loosely by DFT, which in a few left the potential's cell as it was.", "A label such as F1 counts that element's sites, in the structure's order.", "The formation energy is relative to hcp Mg, tetragonal In and F₂ molecules.", "Our list of phases has no other structure of this formula, so none was compared.", "The gap of a halide in r²SCAN is typically 25 to 35% too narrow, by our tests."], "structure": {"cell": {"a": 8.659, "b": 6.379, "c": 7.274, "beta": 114.39}, "sites": [["Mg", "4a", 0, 0, 0], ["In", "4e", 0, 0.4472, 0.25], ["F", "4e", 0, 0.1085, 0.25], ["F", "8f", 0.0168, 0.3102, 0.9618], ["F", "8f", 0.2452, 0.0404, 0.6316]], "relaxed_in": "r²SCAN", "before_relaxation": {"source": "a calculated one from the Alexandria database", "space_group": "C2/c", "cell": {"a": 8.779, "b": 6.476, "c": 7.417, "beta": 114.65}, "sites": [["Mg", "4a", 0, 0, 0], ["In", "4e", 0, 0.4485, 0.25], ["F", "4e", 0, 0.1092, 0.25], ["F", "8f", 0.0149, 0.3096, 0.9611], ["F", "8f", 0.2457, 0.0366, 0.6309]]}}, "values": {"formation_energy_eV_per_atom": -3.226, "energy_above_hull_meV_per_atom": 21, "cohesive_energy_eV_per_atom": 4.44, "band_gap_eV": 5.6, "gap_is_direct": true, "least_direct_gap_eV": 5.6, "density_g_per_cm3": 4.25, "volume_Å3_per_atom": 13.07, "magnetic_order": "none", "dimensions_of_bonding": 3, "is_polar": false, "nearest_neighbours_Å": {"Mg–F": 1.95, "In–F": 2.01}, "neighbours": {"Mg": "6 F (4 at 1.95 and 2 at 2.01 Å) [MgF₆ octahedron, angles 79 to 101°]", "In": "7 F at 2.01 to 2.33 Å [distorted InF₇ pentagonal bipyramid]", "F1": "2 Mg at 1.95 Å (138° apart) and 1 In at 2.16 Å", "F2": "1 Mg at 2.01 Å and 2 In at 2.15 and 2.33 Å", "F3": "1 Mg at 1.95 Å and 1 In at 2.01 Å"}, "shortest_distances_of_other_pairs_Å": {"Mg–In": 3.38, "Mg–Mg": 3.64, "In–In": 3.7}, "lowest_mixture_of_other_formulas": [{"formula": "InF3", "space_group": "R-3c", "share_of_atoms": 0.571, "formation_energy_eV_per_atom": -2.804, "structure_is_from": "the Materials Project"}, {"formula": "MgF2", "space_group": "P4_2/mnm", "share_of_atoms": 0.429, "formation_energy_eV_per_atom": -3.835, "structure_is_from": "the Materials Project"}], "energy_above_that_mixture_meV_per_atom": 21}, "notes_on_the_results": {"notes": ["Through its 6 F, Mg shares edges with 2 In, and corners with 2 Mg (Mg–F–Mg 138°) and 4 In. Through its 7 F, In shares edges with 2 Mg and 2 In, and corners with 4 Mg.", "The relaxed crystal is itself among the listed phases, one from Alexandria.", "No moments survive from a start with parallel spins.", "The band gap is direct, at Γ."]}, "run_times": {"relaxation_and_ground_state": ["The learned potential PET-MAD, first guess at the structure, which DFT may not use (14 atoms): 12 s on 4 vCPUs (AMD EPYC).", "r²SCAN single point (14 atoms, 60 k-points, spin-polarised): 17 s on 4 vCPUs (AMD EPYC).", "r²SCAN single point (14 atoms, 245 k-points): 8 s on 16 vCPUs (AMD EPYC).", "r²SCAN relaxation (14 atoms, 60 k-points, 5 steps): 9 s on 16 vCPUs (AMD EPYC).", "r²SCAN single point with band energies (14 atoms, 60 k-points, bands at 120 k-points): 10 s on 16 vCPUs (AMD EPYC).", "r²SCAN single point with band energies (14 atoms, 60 k-points, bands at 5 k-points): 9 s on 4 vCPUs (AMD EPYC).", "Together these used 9.7 vCPU-minutes."]}}